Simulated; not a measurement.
{"formula": "GeNF", "space_group": "Cmc2_1", "property": "relaxed structure and formation energy", "method": {"name": "r²SCAN+rVV10", "program": "dft", "known_error": "On layered crystals in our tests, it missed measured formation enthalpies by 0.08 eV per atom and volumes by 1.9% on average; but in 131 F-rich crystals, r²SCAN+rVV10, mostly without a U, made every volume smaller than the measured one, by 6% on average. Its competing phases and elements may have used any of our builds. Put on one zero, their energies agreed within 0.13 meV per atom in nine of ten, but about one magnetic run in fifty ended in another state."}, "notes": ["A learned potential took the relaxation's first steps, and DFT finished it. No distortion of lower symmetry was looked for, except any that an order of spins or orbitals brings, so the crystal may be unstable against one.", "The hull is built from a list of measured and predicted phases of these elements, in the same method. Most of those were relaxed by a learned potential and then loosely by DFT, which in a few left the potential's cell as it was.", "The formation energy is relative to diamond Ge, N₂ molecules and F₂ molecules.", "The gap in r²SCAN+rVV10 is typically 20 to 30% too narrow, by our tests."], "caution": "Some of these results are doubtful; see the notes after them.", "structure": {"cell": {"a": 3.056, "b": 9.644, "c": 5.147}, "sites": [["Ge", "4a", 0, 0.1917, 0], ["N", "4a", 0, 0.2692, 0.3258], ["F", "4a", 0, 0.0159, 0.0668]], "relaxed_in": "r²SCAN+rVV10", "before_relaxation": {"source": "a calculated one from the Alexandria database", "space_group": "Cmc2_1", "cell": {"a": 3.094, "b": 10.762, "c": 5.187}, "sites": [["Ge", "4a", 0, 0.1965, 0], ["N", "4a", 0, 0.2648, 0.3283], ["F", "4a", 0, 0.0368, 0.0572]]}}, "values": {"formation_energy_eV_per_atom": -1.209, "energy_above_hull_meV_per_atom": 29, "cohesive_energy_eV_per_atom": 4.46, "band_gap_eV": 3.34, "gap_is_direct": false, "least_direct_gap_eV": 3.49, "density_g_per_cm3": 4.63, "volume_Å3_per_atom": 12.64, "magnetic_order": "none", "dimensions_of_bonding": 2, "is_polar": true, "nearest_neighbours_Å": {"Ge–F": 1.73, "Ge–N": 1.81}, "neighbours": {"Ge": "1 F at 1.73 Å and 3 N (2 at 1.81 and 1 at 1.84 Å) [GeFN₃ tetrahedron, angles 103 to 115°]", "N": "3 Ge (2 at 1.81 and 1 at 1.84 Å)", "F": "1 Ge at 1.73 Å"}, "shortest_distances_of_other_pairs_Å": {"Ge–Ge": 3.06}, "lowest_mixture_of_other_formulas": [{"formula": "Ge3N4", "space_group": "P6_3/m", "share_of_atoms": 0.486, "formation_energy_eV_per_atom": -0.226, "structure_is_from": "the Materials Project"}, {"formula": "Ge3F8", "space_group": "P2_1/c", "share_of_atoms": 0.458, "formation_energy_eV_per_atom": -2.425, "structure_is_from": "the Materials Project"}, {"formula": "N2", "space_group": "P4_2/mnm", "share_of_atoms": 0.056, "formation_energy_eV_per_atom": -0.047, "structure_is_from": "the Materials Project"}], "energy_above_that_mixture_meV_per_atom": 15}, "notes_on_the_results": {"notes": ["In a separate calculation of its elastic constants at 0 K, a strain lowered the structure's energy, so it came out mechanically unstable. These values are for it undistorted.", "Through its 3 N and 1 F, Ge shares corners with 6 Ge (Ge–N–Ge 115 to 122°).", "The strongest bonds, judged by their lengths, form layers, and the shortest contact between those is F–F at 2.59 Å.", "The crystal lies 29 meV per atom above another structure of this formula, one from our own calculations in space group Pca2_1. That structure has a formation energy of −1.237 eV per atom and 12.5 Å³ per atom, and is listed with 12 atoms in its primitive cell. On its own mesh of k-points, that structure's gap is 3.5 eV in r²SCAN+rVV10.", "No moments survive from a start with parallel spins.", "The band gap is indirect, from the zone-boundary point k = (0, 1, 0) to Γ. The least direct gap lies at Γ. Here k is in the reciprocal axes of the conventional cell."]}, "run_times": {"relaxation_and_ground_state": ["The learned potential PET-MAD, first guess at the structure, which DFT may not use (6 atoms): 13 s on 4 vCPUs (AMD EPYC).", "r²SCAN+rVV10 single point (6 atoms, 144 k-points, spin-polarised): 15 s on 4 vCPUs (AMD EPYC).", "r²SCAN+rVV10 relaxation (6 atoms, 144 k-points, 9 steps): 14 s on 4 vCPUs (AMD EPYC).", "r²SCAN+rVV10 relaxation (6 atoms, 480 k-points, 2 steps): 7 s on 16 vCPUs (AMD EPYC).", "r²SCAN+rVV10 single point with band energies, 2 runs (6 atoms, 144 k-points): 9 s (bands at 29 k-points) and 13 s (bands at 166 k-points) on 4 vCPUs (AMD EPYC).", "Together these used 6.1 vCPU-minutes."]}}